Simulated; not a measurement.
{"formula": "Sr2Zr2Sb2OF2", "space_group": "I4/mmm", "property": "Bader charges", "method": {"name": "r²SCAN, with Bader's analysis of the density", "program": "our DFT code", "known_error": "In our tests on over 100 crystals, our DFT code's and VASP's mean charges of an element differed by 0.01 e in the median, and by about 0.3 e at most, in perchlorates, where our DFT code's match a calculation with all the electrons."}, "notes": ["A Bader charge is not an oxidation state: in a salt it's usually smaller, and in an alloy it also counts how the atoms share the space.", "Our own script averages the atoms' charges, and gives any maximum of the density on a bond between two like atoms of a non-metal or metalloid to those atoms.", "Electrons between the atoms, as in an electride, count as an atom's unless the density has a maximum there.", "The values leave out spin–orbit coupling.", "The remaining notes are on the crystal's structure and ground state.", "Without a U, r²SCAN can turn an insulating oxide or halide with moments into a metal."], "caution": "The crystal's structure or ground state is in some doubt; see the notes after the results.", "values": {"mean_charges_e": {"Sr": 1.61, "Zr": 1.56, "Sb": -1.57, "O": -1.44, "F": -0.89}, "mean_basin_volumes_Å3": {"Sr": 18.5, "Zr": 14.9, "Sb": 42.1, "O": 13.4, "F": 14.8}}, "structure": {"cell": {"a": 4.353, "c": 20.488}, "sites": [["Sr", "4e", 0, 0, 0.188], ["Zr", "4c", 0, 0.5, 0], ["Sb", "4e", 0, 0, 0.3973], ["O", "2a", 0, 0, 0], ["F", "4d", 0, 0.5, 0.25]], "relaxed_in": "r²SCAN", "starting_structure": "a calculated one from the Open Quantum Materials Database"}, "ground_state": {"method": "r²SCAN", "program": "our DFT code", "energy_above_hull_meV_per_atom": 6, "magnetic_order": "antiferromagnetic"}, "notes_on_the_results": {"notes": ["The remaining notes are on the crystal's structure and ground state.", "Only some starts reach its moments, and DFT often gives such a metal moments that the real one lacks, so this one's may not be real.", "In its magnetic order, a distortion strains the crystal by up to 0.4%, which is averaged out in the structure that is given."]}, "run_times": {"this_property": ["Our DFT code, r²SCAN single point with Bader charges (18 atoms, 288 k-points, spin-polarised): 70 s on 16 vCPUs (AMD EPYC)."]}}